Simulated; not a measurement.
{"formula": "Zr2VPdN", "space_group": "P4/mmm", "property": "plasma frequency and Fermi velocity", "method": {"name": "r²SCAN", "program": "The DFT code and BoltzTraP2 26.3.1", "known_error": "In our tests on 28 metals, its plasma frequencies missed the measured ones by 13% in the median and were mostly too high, most of all in the magnets Fe and FeSn, at 1.7 and 2.6 times the measured."}, "notes": ["BoltzTraP2 interpolated the bands from 5544 irreducible k-points. The sums over the Fermi surface are at 300 K, without spin–orbit coupling. The plasma frequency is Drude's, unscreened. All electrons are taken to have one mean free path λ, which isn't calculated. Correlations that make electrons heavier are left out.", "These are the figures of the magnetic order that is given, and can change much with that order.", "The remaining notes are on the crystal's structure and ground state.", "r²SCAN can give a metal moments that are too large, or that the real one lacks, and can choose the wrong order."], "values": {"plasma_frequency_eV": 3.02, "rms_fermi_velocity_1e5_m_per_s": 4.04, "resistivity_times_mean_free_path_1e-16_ohm_m2": 24.6, "lowest_plasma_frequency_eV": 1.96, "highest_plasma_frequency_eV": 3.43, "resistivity_times_mean_free_path_along_best_axis_1e-16_ohm_m2": 20.1, "resistivity_times_mean_free_path_along_worst_axis_1e-16_ohm_m2": 44.4}, "structure": {"cell": {"a": 4.466, "c": 3.938}, "sites": [["Zr", "2e", 0, 0.5, 0.5], ["V", "1a", 0, 0, 0], ["Pd", "1c", 0.5, 0.5, 0], ["N", "1b", 0, 0, 0.5]], "relaxed_in": "r²SCAN", "starting_structure": "a calculated one from the Alexandria database"}, "ground_state": {"method": "r²SCAN", "program": "dft", "energy_above_hull_meV_per_atom": 37, "magnetic_order": "antiferromagnetic"}, "notes_on_the_results": {"notes": ["The plasma frequency is 3.43 eV in the ab plane and 1.96 along c, with a root mean square of 3.02. On their own k-mesh, these sums have 0.34 states per eV and atom at the Fermi level.", "The resistivity times λ is 20.1 × 10⁻¹⁶ Ω m² in the ab plane and 44.4 along c, with a harmonic mean of 24.6."]}, "run_times": {"this_property": ["r²SCAN single point with band energies, 21 runs (10 atoms, 640 k-points, spin-polarised): from 12 s (bands at 408 k-points) to 63 s (bands at 693 k-points) on 16 vCPUs, summing to 13 min.", "BoltzTraP2, band interpolation and Boltzmann transport, 5 runs (10 atoms, 16 bands): from 6 s (60 irreducible k-points) to 39 s (2,040 irreducible k-points) on 4 vCPUs (AMD EPYC), summing to 69 s.", "BoltzTraP2, band interpolation and Boltzmann transport (10 atoms, 16 bands, 5,544 irreducible k-points): 2.9 min on 32 vCPUs (AMD EPYC).", "Together these used 5.2 vCPU-hours."]}}